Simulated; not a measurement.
{"formula": "Ca4Hf4O11", "space_group": "Pm", "property": "relaxed structure and formation energy", "method": {"name": "r²SCAN", "program": "dft", "known_error": "On oxides and halides in our tests, it missed measured formation enthalpies by 0.07 eV per atom and volumes by 1% on average. Its competing phases and elements may have used any of our builds. Put on one zero, their energies agreed within 0.13 meV per atom in nine of ten, but about one magnetic run in fifty ended in another state."}, "notes": ["A learned potential took the relaxation's first steps, and DFT finished it. No distortion of lower symmetry was looked for, except any that an order of spins or orbitals brings, so the crystal may be unstable against one.", "The values with spin–orbit coupling rest on a further run, with no atom moved. All the others leave it out.", "The hull is built from a list of measured and predicted phases of these elements, in the same method. Most of those were relaxed by a learned potential and then loosely by DFT, which in a few left the potential's cell as it was.", "In our tests the cohesive energies of 22 transition metals missed by 0.4 eV per atom on average, and a compound carries its elements' errors in proportion.", "A label such as Ca1 counts that element's sites, in the structure's order.", "The formation energy is relative to fcc Ca, hcp Hf and O₂ molecules.", "Our list of phases has no other structure of this formula, so none was compared."], "structure": {"cell": {"a": 5.575, "b": 7.962, "c": 5.728, "beta": 89.97}, "sites": [["Ca", "1a", 0, 0, 0], ["Ca", "1a", 0.4799, 0, 0.4953], ["Ca", "1b", 0.4967, 0.5, 0.5778], ["Ca", "1b", 0.9656, 0.5, 0.0968], ["Hf", "2c", 0.4896, 0.2503, 0.0442], ["Hf", "2c", 0.989, 0.2503, 0.547], ["O", "1a", 0.5932, 0, 0.0866], ["O", "1a", 0.8892, 0, 0.5868], ["O", "1b", 0.0859, 0.5, 0.5077], ["O", "2c", 0.1902, 0.1968, 0.2475], ["O", "2c", 0.293, 0.1988, 0.7482], ["O", "2c", 0.69, 0.2998, 0.344], ["O", "2c", 0.789, 0.3025, 0.8454]], "relaxed_in": "r²SCAN", "before_relaxation": {"source": "a calculated one from the Open Quantum Materials Database", "space_group": "Pm", "cell": {"a": 5.547, "b": 7.962, "c": 5.709, "beta": 90.01}, "sites": [["Ca", "1a", 0, 0, 0], ["Ca", "1a", 0.4776, 0, 0.4982], ["Ca", "1b", 0.4961, 0.5, 0.5852], ["Ca", "1b", 0.9662, 0.5, 0.0972], ["Hf", "2c", 0.4879, 0.2503, 0.0478], ["Hf", "2c", 0.9874, 0.2504, 0.5491], ["O", "1a", 0.5936, 0, 0.0889], ["O", "1a", 0.8856, 0, 0.5879], ["O", "1b", 0.0868, 0.5, 0.5106], ["O", "2c", 0.1879, 0.1961, 0.2499], ["O", "2c", 0.2899, 0.1971, 0.752], ["O", "2c", 0.6871, 0.3015, 0.3471], ["O", "2c", 0.7863, 0.3037, 0.8472]]}}, "values": {"formation_energy_eV_per_atom": -3.467, "energy_above_hull_meV_per_atom": 68, "cohesive_energy_eV_per_atom": 6.89, "band_gap_eV": 0.93, "gap_is_direct": true, "least_direct_gap_eV": 0.93, "density_g_per_cm3": 6.86, "volume_Å3_per_atom": 13.38, "magnetic_order": "none", "formation_energy_with_spin_orbit_eV_per_atom": -3.465, "band_gap_with_spin_orbit_eV": 0.93, "least_direct_gap_with_spin_orbit_eV": 0.93, "dimensions_of_bonding": 3, "is_polar": true, "nearest_neighbours_Å": {"Hf–O": 2.06, "Ca–O": 2.32}, "neighbours": {"Ca1 and Ca2": "8 O at 2.32 to 2.82 Å [more O from 3.33 Å]", "Ca3": "7 O (3 at 2.33 to 2.34 and 4 at 2.73 to 2.83 Å) [1 more O at 3.31 Å]", "Ca4": "7 O at 2.35 to 2.85 Å", "Hf1": "5 O (2 at 2.06, 1 at 2.08 and 2 at 2.09 Å) [HfO₅ square pyramid]", "Hf2": "6 O (2 at 2.07, 2 at 2.08 and 2 at 2.09 Å) [HfO₆ octahedron]", "O1, O2 and O3": "2 Hf at 2.07 to 2.09 Å (145 to 147° apart) and 2 Ca at 2.32 to 2.45 Å", "O4, O5, O6 and O7": "2 Hf at 2.06 to 2.09 Å (148 to 149° apart) and 3 Ca (1 at 2.34 to 2.39 and 2 at 2.63 to 2.85 Å)"}, "shortest_distances_of_other_pairs_Å": {"Ca–Hf": 3.26, "Ca–Ca": 3.8, "Hf–Hf": 3.98}, "lowest_mixture_of_other_formulas": [{"formula": "CaHfO3", "space_group": "Pnma", "share_of_atoms": 0.909, "formation_energy_eV_per_atom": -3.654, "structure_is_from": "the Materials Project"}, {"formula": "CaO", "space_group": "Fm-3m", "share_of_atoms": 0.057, "formation_energy_eV_per_atom": -3.219, "structure_is_from": "the Materials Project"}, {"formula": "Hf6O", "space_group": "P-31c", "share_of_atoms": 0.034, "formation_energy_eV_per_atom": -0.865, "structure_is_by_analogy": true}], "energy_above_that_mixture_meV_per_atom": 68}, "notes_on_the_results": {"notes": ["Through their 8 O, Ca1 and Ca2 each share faces with 2 Hf, edges with 4 Ca and 4 Hf, and corners with 6 Ca and 2 Hf. Through its 7 O, Ca3 shares edges with 4 Ca and 6 Hf, and corners with 5 Ca and 2 Hf. Through its 7 O, Ca4 shares faces with 2 Hf, edges with 4 Ca and 2 Hf, and corners with 5 Ca and 4 Hf. Through its 5 O, Hf1 shares a face with 1 Ca, edges with 4 Ca, and corners with 3 Ca and 5 Hf (Hf–O–Hf 145 to 149°). Through its 6 O, Hf2 shares faces with 2 Ca, edges with 4 Ca, and corners with 2 Ca and 6 Hf (Hf–O–Hf 146 to 149°).", "No moments survive from a start with parallel spins.", "The band gap is direct, at the zone-boundary point k = (0.5, 0.5, 0.5). Here k is in the reciprocal axes of the conventional cell.", "At its size, the gap in r²SCAN is typically 20 to 40% too narrow, by our tests, and can be under half the real one."]}, "run_times": {"relaxation_and_ground_state": ["The learned potential PET-MAD, first guess at the structure, which DFT may not use (19 atoms): 13 s on 4 vCPUs (AMD EPYC).", "r²SCAN single point, 2 runs (19 atoms): 26 s (60 k-points) and 27 s (36 k-points, spin-polarised) on 4 vCPUs (AMD EPYC).", "r²SCAN single point (19 atoms, 150 k-points): 15 s on 16 vCPUs (AMD EPYC).", "r²SCAN relaxation (19 atoms, 36 k-points, 6 steps): 12 s on 16 vCPUs (AMD EPYC).", "r²SCAN single point with band energies, 3 runs (19 atoms, 96 k-points): from 12 s (bands at 24 k-points) to 39 s (bands at 168 k-points) on 16 vCPUs (AMD EPYC), summing to 69 s.", "r²SCAN+SOC single point with band energies (19 atoms, 60 k-points, bands at 14 k-points): 36 s on 16 vCPUs (AMD EPYC).", "Together these used 40 vCPU-minutes."]}}